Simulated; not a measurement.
{"formula": "LaIrIn5", "space_group": "P4/mmm", "property": "phonon-limited electrical resistivity", "method": {"name": "Harmonic phonons and their coupling to the electrons by linear response in PBEsol, with spin–orbit coupling, and then the Boltzmann equation, whose result our own script scales to the converged plasma energy", "program": "dft", "known_error": "In our tests on 16 heavy metals it gave 0.6 to 1.3 times the measured resistivities, and typically 0.85 times."}, "notes": ["The mesh of phonons stands for a supercell 12 Å wide. The electrons' smearing of 0.4 eV, with which the phonons were calculated, can hide a weak charge-density wave. For the sums over the Fermi surface, the phonons and their coupling were interpolated onto a much denser mesh.", "The resistivity that is given without an axis is the inverse of the conductivity's mean over directions, the mean free path is a mean too, and the plasma energy a root mean square.", "In our tests on 19 superconductors, which were without spin–orbit coupling, λ in PBEsol missed the value inferred from experiment by a factor of 1.4 on average.", "It's in PBEsol since the DFT code's linear response in r²SCAN doesn't take spin–orbit coupling."], "caution": "Some of these results are doubtful; see the notes after them.", "values": {"resistivity_300K_microohm_cm": 16, "resistivity_by_axis_300K_microohm_cm": {"a": 14, "c": 22}, "resistivity_rise_300K_percent_per_K": 0.35, "resistivity_77K_microohm_cm": 3.2, "resistivity_of_8nm_wire_along_best_of_three_axes_300K_microohm_cm": 28, "current_weighted_mean_free_path_300K_nm": 12, "drude_lifetime_300K_fs": 15, "electronic_thermal_conductivity_by_wiedemann_franz_300K_W_per_m_K": 45, "plasma_energy_eV": 4.4, "plasma_energy_by_axis_eV": {"a": 4.8, "c": 3.7}, "root_mean_square_fermi_speed_1e6_m_per_s": 0.71, "states_of_both_spins_at_fermi_level_per_eV_per_atom": 0.35, "electron_phonon_coupling_lambda": 0.27, "transport_electron_phonon_coupling": 0.27, "phonon_energy_below_which_half_of_the_transport_coupling_lies_meV": 11, "phonon_energy_below_which_half_of_the_resistivity_at_77K_lies_meV": 10}, "structure": {"cell": {"a": 4.718, "c": 7.62}, "sites": [["La", "1a", 0, 0, 0], ["Ir", "1b", 0, 0, 0.5], ["In", "1c", 0.5, 0.5, 0], ["In", "4i", 0, 0.5, 0.3075]], "relaxed_in": "r²SCAN", "starting_structure": "a calculated one from the Materials Project"}, "ground_state": {"method": "r²SCAN", "program": "dft", "energy_above_hull_meV_per_atom": 0, "magnetic_order": "none"}, "notes_on_the_results": {"notes": ["The values aren't for the structure given, but for the one to which it relaxes again in PBEsol without spin–orbit coupling, where its volume is 2.8% smaller.", "In μΩ cm, the resistivity is 1207 times the transport coupling, λ_tr, over the square of the plasma energy in eV, times 0.98 for how fully 300 K excites the phonons, and times 1.00 for the rest: the current favours the states that scatter least, and the bands change within kT of the Fermi level. The rise with temperature and the value at 77 K are by Ziman's formula, which at 77 K lay 10 to 80% above the full Boltzmann equation in our tests.", "The wire is a square one along a, the best of three directions at right angles, whose walls scatter every electron diffusely. Wires in other directions may differ: in our two tests on cubic metals, they gave up to 7% more in NiAl, and about twice as much in ReO₃.", "The mean free path isn't scaled to the converged plasma energy, and its convergence with the mesh for the Fermi surface wasn't checked. With an eighth of the points on the mesh for the Fermi surface, the resistivity comes out 2% lower, and the wire's differs by 7%. The density of states on the mesh for the Fermi surface is 3% below the converged one, so λ is probably about as much too low. The figure that is given for the states at the Fermi level is the converged one, and not the mesh's. The phonons' own mesh wasn't refined. At q = (0, 0, 0.5), q = (0.5, 0, 0.5) and q = (0.5, 0.5, 0.5) in the reciprocal axes of the cell that is given, where a distortion would double the primitive cell, the phonons are merely interpolated, so an instability there could be missed."]}, "run_times": {"this_property": ["PBEsol single point, 2 runs (7 atoms): 7 s (75 k-points) and 14 s (512 k-points) on 4 vCPUs (AMD EPYC).", "PBEsol relaxation (7 atoms, 216 k-points, 5 steps): 14 s on 4 vCPUs (AMD EPYC).", "PBEsol+SOC DFPT electron–phonon coupling with its ground state, Boltzmann resistivity and Eliashberg equations (7 atoms, 216 k-points, 8-point q-mesh, 4,096-point fine k- and q-mesh): 25 min on 60 vCPUs (AMD EPYC).", "Together these used 25 vCPU-hours."]}}